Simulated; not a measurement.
{"formula": "Na2VAs2", "space_group": "Ibam", "property": "refractive index and optical absorption", "method": {"name": "r²SCAN by independent particles, moved to HSE06's gap, without excitons, local fields, phonons or spin–orbit coupling", "program": "dft", "known_error": "We have no test on magnets, and in our tests on 54 other crystals with direct gaps over 1.2 eV, it missed the refractive index measured below the gap by 3% on average."}, "notes": ["HSE06 can open a false gap in a magnetic chalcogenide, pnictide or intermetallic compound of V, Cr, Fe, Co or Ni that is really a metal, or make a real gap far too wide: in one of our tests three times the measured one.", "The onsets share the error of HSE06's gap. In our tests on 44 magnetic insulators of 3d metals, HSE06 missed the measured gap, mostly an edge of absorption, by 0.7 eV on average, and was usually too wide.", "The remaining notes are on the crystal's structure and ground state.", "r²SCAN can choose the wrong magnetic order, or give one to a crystal that really has none."], "caution": "Some of these results are doubtful; see the notes after them.", "values": {"refractive_index_at_long_wavelengths": 3.31, "electronic_permittivity": 11.0, "refractive_index_at_589_nm": 2.9, "refractive_index_at_589_nm_by_polarisation": {"along a": 2.82, "along b": 2.88, "along c": 3.0}, "birefringence_at_long_wavelengths": 2.0, "birefringence_at_589_nm": 0.193, "abbe_number": null, "onset_of_direct_absorption_at_1_per_μm_eV": 0.97, "onset_above_band_gap_eV": 0.0, "onset_of_direct_absorption_at_10_per_μm_eV": 0.98, "direct_absorption_at_589_nm_per_μm": 3.5, "efficiency_of_an_ideal_solar_cell_0.5_μm_thick_by_direct_absorption_percent": 30.0}, "structure": {"cell": {"a": 6.486, "b": 12.392, "c": 5.985}, "sites": [["Na", "8j", 0.1678, 0.3485, 0], ["V", "4a", 0, 0, 0.25], ["As", "8j", 0.2065, 0.1056, 0]], "relaxed_in": "r²SCAN", "starting_structure": "a calculated one from the Alexandria database"}, "ground_state": {"method": "r²SCAN", "program": "dft", "energy_above_hull_meV_per_atom": 0, "magnetic_order": "antiferromagnetic"}, "notes_on_the_results": {"notes": ["Every transition is moved up by 0.71 eV, which makes the least direct gap 0.97 eV, as in HSE06. That is also its band gap.", "The transition across r²SCAN's least direct gap is allowed: its Kane energy 2|p|²/m is 1.03 eV, as a mean over polarisations (0.00 along a, 0.00 along b and 3.1 along c).", "Some polarisation reaches 1 per μm at 0.97 eV, and at 1.64 eV all of them do, a spread of 0.67 eV. By axis, it is first reached at 1.21 eV along a, 1.64 eV along b and 0.97 eV along c.", "Up to 8 eV, the mean ε₂, smoothed by 0.1 eV, has peaks of 20 at 1.1 eV, 11 at 3.0 eV, 10 at 3.9 eV and 5.7 at 6.8 eV.", "Light of 589 nm lies above the direct gap, so the index there is the real part of a complex one, which we haven't tested and which can change fast with the wavelength. The mean index rises by 0.4221 from 656 to 486 nm, for an Abbe number of 4.5, which doesn't count, since the crystal absorbs at or near those wavelengths.", "Sunlight (AM1.5G) offers 49.7 mA/cm² above the band gap of 0.97 eV, of which a film 500 nm thick on a mirror, with no reflection at its front, absorbs 47.7. With only the radiative loss of a perfect absorber with that gap, a film's efficiency would be 30.0%. That is as uncertain as the absorption near the edge.", "The shift exceeds the gap that it corrects, so the strength of the absorption near the edge is uncertain. Where that absorption is strong, the index is uncertain too, even at long wavelengths. In a magnet one shift for all transitions is crude, and those within an ion's own shell, which colour many such crystals, are missing.", "The order of its spins splits polarisations that the given structure makes alike, so the spread of the onsets is unsure, and the birefringence may owe something to that order.", "The remaining notes are on the crystal's structure and ground state.", "Calculated moments can open a gap as narrow as this crystal's in one that is really a metal, as r²SCAN's do in TaSe₂, though a real gap may also be wider."]}, "run_times": {"this_property": ["HSE06 single point with band energies, 2 runs (20 atoms, 25 k-points, spin-polarised): 74 s (bands at 6 k-points) and 1.7 min (bands at 5 k-points) on 16 vCPUs (AMD EPYC).", "HSE06 single point (20 atoms, 25 k-points, spin-polarised): 37 s on 16 vCPUs (AMD EPYC).", "r²SCAN single point with independent-particle optics (20 atoms, 240 k-points, 120-point k-mesh for the optics, 231 bands, k·p interpolation between the k-points, spin-polarised): 2.8 min on 16 vCPUs (AMD EPYC).", "r²SCAN single point with independent-particle optics (20 atoms, 240 k-points, 1 k-point for the optics, 45 empty bands, spin-polarised): 1.7 min on 16 vCPUs (AMD EPYC).", "Together these used 2.1 vCPU-hours."]}}